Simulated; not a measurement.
{"formula": "Ta2Ir2InSb", "space_group": "I-42d", "property": "band gap", "method": {"name": "HSE06, without phonons or spin–orbit coupling, but for the values that name the coupling", "program": "dft", "known_error": "In our tests on nine compounds of Pd, Pt or Ir without moments, none an oxide, fluoride or chloride, HSE06 missed the measured gap by 0.3 eV on average, either way."}, "notes": ["In our tests on eight semiconductors of Ru or Ir, HSE06's gaps were 0.3 eV wider than measured on average, and r²SCAN's were the nearer in six.", "The change that spin–orbit coupling makes to the gap is from HSE06 made self-consistent with it."], "values": {"band_gap_eV": 1.4, "gap_type": "direct", "valence_top_at": "Γ", "conduction_bottom_at": "Γ", "least_direct_gap_eV": 1.4, "band_gap_with_spin_orbit_eV": 1.4, "least_direct_gap_with_spin_orbit_eV": 1.4}, "structure": {"cell": {"a": 6.189, "c": 12.402}, "sites": [["Ta", "8c", 0, 0, 0.2462], ["Ir", "8d", 0.2588, 0.25, 0.125], ["In", "4a", 0, 0, 0], ["Sb", "4b", 0, 0, 0.5]], "relaxed_in": "r²SCAN", "starting_structure": "a calculated one from the Open Quantum Materials Database"}, "ground_state": {"method": "r²SCAN", "program": "dft", "energy_above_hull_meV_per_atom": 0, "band_gap_eV": 0.96, "band_gap_with_spin_orbit_eV": 0.96, "magnetic_order": "none"}, "run_times": {"this_property": ["HSE06 single point with band energies (12 atoms, 75 k-points, bands at 5 k-points): 72 s on 16 vCPUs (AMD EPYC).", "HSE06 single point (12 atoms, 16 k-points): 14 s on 16 vCPUs (AMD EPYC).", "HSE06+SOC single point (12 atoms, 16 k-points): 78 s on 16 vCPUs (AMD EPYC).", "Together these used 44 vCPU-minutes."]}}